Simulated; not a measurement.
{"film": "amorphous SiO₂ of low density", "guest": "Zn", "charge": "0", "method": "Plane-wave PAW DFT in our DFT code, at Γ, in fixed periodic cells with one added atom of the guest. Many starts were proposed by a learned potential, and r²SCAN found every structure here, with a cutoff of 330 eV, coarse grids and a held total spin. Energies are single points at those structures, with a free spin and the program's search for lower electronic states, in r²SCAN, r²SCAN+rVV10 and PBEsol at 570 eV, and in HSE06 and DD-PBE0 at 510 eV. (The cutoffs are smooth, and the program's warnings quote their upper ends, 10% higher.) Another method may prefer another site, spin or path than r²SCAN's. DD-PBE0 is PBE0 with 1/ε∞ of exact exchange, here 0.51. A full shell with a wide gap was tested for a magnetic state only in r²SCAN. There is no spin–orbit coupling, and no thermal or zero-point term. A cell's highest filled and lowest empty Kohn–Sham levels are given where they lie at the guest, shifted for its images, which can put them outside the gap.", "cells": "The film is modelled by 5 periodic cells, with no surface, which were chosen from 12 for a low energy and a wide gap. Each was built from chosen groups, with no dangling bond, by Wooten, Winer and Weaire's bond switching on our own rough springs, at a chosen 1.8 g/cm³, so its chemistry is assumed, and a deposited film has more defects. The learned potential PET-MAD-S 1.6 then relaxed each, with or without a brief anneal, and kept whichever of 60 or more local disturbances lowered it, and r²SCAN+rVV10 relaxed it to zero stress. This record uses 2 of them.", "check_against_measurements": "This film and charge haven't been checked. In the method's main check, which it missed, singly charged ions' barriers in SiO₂ and As₂Se₃ were about a quarter too low. Six looser comparisons were from 56% too low to 31% too high, and four disputed or doubtful measurements were missed by factors of 2 to 9.", "known_errors": "Cells' barriers scatter by a median 21% of their mean. A missed chain leaves a barrier too high, and a missed site too low. Searched twice as hard from another seed, 11 barriers under 2.8 eV moved by a mean of 7% (37% at worst). Higher ones are usually too high: 11 moved by a mean of 12% (39% at worst), mostly downwards. The RPA, at r²SCAN's structures, differed from 113 full shells' barriers by a mean of 4%, and VASP's r²SCAN from 14 barriers by 1%. In cells four times as large, 9 barriers at charge +1 moved by a mean of 1.4%, and 3 other saddles weren't found again. Real films have rarer and deeper traps, and other defects, than a few small cells do.", "film_alone": {"atoms_in_a_cell": {"Si": 36, "O": 72}, "density_g_per_cm3": 1.97, "r²SCAN_permittivity_at_Γ_as_a_median_of_three_cells": {"static": 3.31, "optical": 1.98}, "gap_at_Γ_eV": {"r²SCAN": 6.48, "r²SCAN+rVV10": 6.36, "PBEsol": 5.73, "HSE06": 7.53, "DD-PBE0": 10.99}}, "definitions": "A cell's barrier is the highest top on the lowest chain of hops found that takes the guest from its lowest site to a site at least 10 Å away, and counts from the lowest site. The search, in r²SCAN, pulled the guest from the low sites in many directions, ran elastic bands between some of them, converged the saddles that mattered, and relaxed to both sides of each. The other methods were run only at the first site and r²SCAN's one or two highest tops, so they can miss their own highest. It's that atom's own barrier, with no field and no other defect. The charge is the whole cell's, and the barrier has no correction for its images. The film's strain energy is that of its atoms as they stand, with the guest taken away, over the untouched film. Its lasting change compares the last site with the first, each emptied and relaxed. Two of the film's atoms count as bonded up to 0.33 Å over their covalent radii's sum, unless both are Si, Ge, B or P and they share two or more N, O or C neighbours. A bond is listed as broken or made only if their distance also changes by over 0.5 Å, and a metal's contacts with metals, Si or Ge aren't listed.", "this_charge's_mean_energy_over_the_stablest_at_mid-gap_eV": {"r²SCAN": 0.0, "HSE06": 0.0}, "mean_barrier_eV": {"r²SCAN": 0.3, "r²SCAN+rVV10": 0.27, "PBEsol": 0.25, "HSE06": 0.39, "DD-PBE0": 0.37}, "methods_spread_percent_of_r²SCAN's": 47, "methods_agree_on_the_cells'_order": true, "rates": {"about": "log₁₀ of the rate a second of such a move, from each method's mean barrier, with an assumed prefactor of 10¹³ a second, no field, and the film and the charge unchanged. An error of 0.2 eV is 1.5 powers of ten at 400 °C.", "100 °C": {"r²SCAN": 8.9, "r²SCAN+rVV10": 9.4, "PBEsol": 9.6, "HSE06": 7.7, "DD-PBE0": 8.0, "r²SCAN's_slowest_and_fastest_cells": [8.3, 9.5]}, "400 °C": {"r²SCAN": 10.8, "r²SCAN+rVV10": 11.0, "PBEsol": 11.1, "HSE06": 10.1, "DD-PBE0": 10.2, "r²SCAN's_slowest_and_fastest_cells": [10.4, 11.1]}}, "by_cell": {"cell 1": {"search": "176 pulls and 3 bands met 41 sites and 3 converged saddles, in 4,245 force calls, of which the last 3,628 gained little or nothing.", "barrier_eV": {"r²SCAN": 0.34, "r²SCAN+rVV10": 0.32, "PBEsol": 0.29, "HSE06": 0.43, "DD-PBE0": 0.41}, "r²SCAN": {"lowest_site": {"film's_bonds_changed": "none", "neighbours_Å": "none (the nearest is O at 3.58)", "guest's_Bader_charge_e": 0.07, "cell's_moment_μB": 0, "highest_filled_level": {"over_the_film's_valence_edge_eV": 2.42, "share_on_the_guest": 0.87}, "film's_strain_energy_eV": 0.0, "atoms_within_3.6_Å_of_the_guest_xyz": "O -0.78 -0.27 3.48"}, "highest_top": {"distance_from_the_lowest_site_Å": 9.8, "film's_bonds_changed_since_then": "none", "neighbours_Å": "none (the nearest is O at 2.83)", "guest's_Bader_charge_e": 0.09, "cell's_moment_μB": 0, "highest_filled_level": {"over_the_film's_valence_edge_eV": 3.02, "share_on_the_guest": 0.78}, "film's_strain_energy_eV": 0.05, "atoms_within_3.6_Å_of_the_guest_xyz": "O -2.49 1.10 -0.76; O 1.78 -1.44 -1.83; O 2.18 -2.10 0.67; O 1.78 -0.28 2.54; O -1.81 2.09 1.55; O 0.51 1.98 2.86; Si -3.06 1.65 0.65"}, "hops": [{"top_eV": 0.12, "neighbours_at_the_top_Å": "none (the nearest is O at 3.08)", "next_site_eV": 0.02, "neighbours_there_Å": "none (the nearest is O at 3.29)", "guest_moves_Å": 7.8, "film's_largest_move_Å": 0.0, "lesser_sites_passed": 4}, {"top_eV": 0.34, "neighbours_at_the_top_Å": "none (the nearest is O at 2.83)", "next_site_eV": 0.0, "neighbours_there_Å": "none (the nearest is O at 3.58)", "guest_moves_Å": 5.4, "film's_largest_move_Å": 0.0}], "film's_bonds_changed_at_the_end": "none", "lasting_change_in_the_film_eV": 0.0}}, "cell 2": {"search": "198 pulls and 0 bands met 29 sites and 5 converged saddles, in 4,911 force calls, of which the last 3,610 gained little or nothing.", "barrier_eV": {"r²SCAN": 0.26, "r²SCAN+rVV10": 0.23, "PBEsol": 0.21, "HSE06": 0.35, "DD-PBE0": 0.34}, "r²SCAN": {"lowest_site": {"film's_bonds_changed": "none", "neighbours_Å": "none (the nearest is O at 3.66)", "guest's_Bader_charge_e": 0.06, "cell's_moment_μB": 0, "highest_filled_level": {"over_the_film's_valence_edge_eV": 2.26, "share_on_the_guest": 0.89}, "film's_strain_energy_eV": 0.0, "atoms_within_3.6_Å_of_the_guest_xyz": ""}, "highest_top": {"distance_from_the_lowest_site_Å": 8.7, "film's_bonds_changed_since_then": "none", "neighbours_Å": "none (the nearest is O at 2.94)", "guest's_Bader_charge_e": 0.09, "cell's_moment_μB": 0, "highest_filled_level": {"over_the_film's_valence_edge_eV": 2.97, "share_on_the_guest": 0.8}, "film's_strain_energy_eV": 0.03, "atoms_within_3.6_Å_of_the_guest_xyz": "O -1.15 2.65 0.52; O -1.05 -2.60 -0.94; O 2.70 1.40 0.69; O 1.59 -2.75 -0.24; O 1.16 3.12 -0.59; O -2.46 1.09 2.10; Si 0.21 -3.52 -0.52"}, "hops": [{"top_eV": 0.26, "neighbours_at_the_top_Å": "none (the nearest is O at 2.94)", "next_site_eV": 0.01, "neighbours_there_Å": "none (the nearest is O at 3.52)", "guest_moves_Å": 11.4, "film's_largest_move_Å": 0.1, "lesser_sites_passed": 5}], "film's_bonds_changed_at_the_end": "none", "lasting_change_in_the_film_eV": 0.0}}}, "run_times": ["further relaxations at one charge, in r²SCAN at the searches' cutoff, in our DFT code, 2 runs (109 atoms): 814 to 862 s each on 8 vCPUs (AMD EPYC, AMD EPYC 9755).", "a stretch of the search for hops, in r²SCAN at the searches' cutoff, in our DFT code, 3 runs (109 atoms): 4,282 to 7,482 s each on 16 vCPUs (AMD EPYC, Intel Xeon).", "single points in r²SCAN, with the search for lower states, in our DFT code, 4 runs (108 to 109 atoms): 120 to 234 s each on 8 vCPUs (AMD EPYC, Intel Xeon).", "single points in r²SCAN, then r²SCAN+rVV10, then PBEsol, with the search for lower states, in our DFT code, 4 runs (109 atoms): 133 to 344 s each on 8 vCPUs (AMD EPYC, Intel Xeon).", "single points in HSE06, then DD-PBE0, with the search for lower states, in our DFT code, 4 runs (109 atoms): 15 to 29 s each on one H100.", "relaxations of the film with the guest taken out, in r²SCAN at the searches' cutoff, in our DFT code, 2 runs (108 atoms): 34 to 122 s each on 4 vCPUs (AMD EPYC, Intel Xeon)."]}